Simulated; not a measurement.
{"formula": "Mo5Si3", "space_group": "I4/mcm", "property": "dilute substitutional solute", "of": {"solute": "Sr"}, "method": {"name": "r²SCAN supercell, relaxed in a fixed cell and corrected for its strain", "program": "dft", "known_error": "In pure non-magnetic metals, plain r²SCAN missed 22 measured heats of solution by 0.13 eV on average and up to 0.5, 32 changes of volume by 0.6 Å³ and up to 3.8, with transition metals' the worst, and 18 bindings with a vacancy by 0.07 eV and up to 0.2, and all three heats at saturation were 0.3 to 0.7 eV too high; no compound was checked."}, "notes": ["One atom of Sr took the place of one of Mo or Si in a supercell of 48 atoms that repeats every 9.6 Å, and the atoms were relaxed in the fixed cell. Each of four unlike sites was calculated.", "No site between the atoms was calculated. Each relaxation kept its starting symmetry, so a lower form with less would have been missed. Zero-point motion and the entropy of vibrations are left out.", "An element's sites are numbered in the order in which the structure lists them."], "values": {"replaces": "Mo", "site": ["Mo", "16k", 0.0768, 0.2239, 0], "heat_of_solution_from_its_element_eV": 3.77, "chemical_potential_of_the_replaced_atom_for_that_heat_from_its_element_eV": -0.31, "heat_of_solution_at_saturation_eV": 4.23, "change_of_volume_Å3_per_solute_atom": 12.9}, "structure": {"cell": {"a": 9.64, "c": 4.895}, "sites": [["Mo", "4b", 0, 0.5, 0.25], ["Mo", "16k", 0.0768, 0.2239, 0], ["Si", "4a", 0, 0, 0.25], ["Si", "8h", 0.1672, 0.6672, 0]], "relaxed_in": "r²SCAN", "starting_structure": "a measured one from the Crystallography Open Database"}, "ground_state": {"method": "r²SCAN", "program": "dft", "energy_above_hull_meV_per_atom": 0, "magnetic_order": "none"}, "notes_on_the_results": {"notes": ["Its heat of solution on Mo2 is 3.77 eV, counted from fcc Sr (space group Fm-3m, ferromagnetic in r²SCAN, unlike the real metal; the moments lower it by about 8 meV per atom). That is for the growth of the host that favours the solute most, with a chemical potential, counted from the element at 0 K, of −0.31 eV for Mo, in equilibrium with solid MoSi₂ from the Materials Project. It would be 5.34 eV on Mo1, 6.42 eV on Si2 and 8.34 eV on Si1, in the growth that favours each. So those differences aren't site preferences. In a growth in which the host is poorest in Mo, the Sr prefers the site of Mo2 to that of Si2 by 2.85 eV. In a growth in which the host is poorest in Si, the Sr prefers the site of Mo2 to that of Si2 by 2.53 eV. At saturation the heat on Mo2 is 4.23 eV, with chemical potentials, counted from the elements at 0 K, of −0.35 eV for Sr and −0.19 eV for Mo, in equilibrium with solid Mo₃Si from the Materials Project and solid SrSi from the Materials Project. The higher that is, the less dissolves.", "Relaxing moves the nearest atoms: 6 Si by 0.06 to 0.21 Å outwards; 5 Mo by 0.09 Å outwards on average. By the cell's stress and the host's bulk modulus, each atom of Sr would swell the crystal by 12.9 Å³, or 91% of a mean atom's volume. For the fixed cell's strain, 0.13 eV has been taken off its energy there. For so large a misfit, larger cells changed the heats by up to 0.2 eV in our tests. No moment was put on the solute."]}, "run_times": {"this_property": ["Choice of a supercell: 2 s on 16 vCPUs (AMD EPYC).", "r²SCAN single point, 11 runs: from 38 s (48 atoms, 3×3×3 k-mesh, spin-polarised) to 2.4 min (48 atoms, 200 k-points) on 16 vCPUs (AMD EPYC), summing to 12 min.", "r²SCAN relaxation in a fixed cell, 8 runs (48 atoms, 3×3×3 k-mesh): from 20 s (4 steps) to 54 s (7 steps) on 16 vCPUs (AMD EPYC), summing to 4.7 min.", "Together these used 4.5 vCPU-hours.", "Its runs, timed or not, include those on the perfect crystal, but not any shared ones behind its elements' energies and its competing phases."]}}